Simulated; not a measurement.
{"formula": "Ti8Ni3Ru", "space_group": "P4/mmm", "property": "orbital make-up of the electronic states", "method": {"name": "r²SCAN, with Löwdin's projections of the states", "program": "our DFT code", "known_error": "In our tests on 61 crystals, our DFT code and VASP agreed within 0.05 eV on a centre and 1 point on a share nine times in ten, but another choice of orbitals often changes a share by 10 to 60% of itself, and typically moves a centre by 0.1 eV, or by 0.3 for an early metal's d and 0.7 for a metal's p."}, "notes": ["Our DFT code projects the states on free atoms' orbitals, made orthogonal by Löwdin's method, and our own script averages over energy, so counts and shares are approximate.", "A shell's centre is the mean energy of the middle 80% of its filled states, over all its element's atoms, and its marks are the means around their 10% and 90% points. Its count includes its share of the bonds, so a formally empty shell has one too.", "Energies are from the Fermi level, and states are counted down to −12 eV, or −17 for Ti 3d. A shell may have gaps between its marks, so its centre is a mean and needn't be a level. Weight in a distant band can pull a mark far out, and the centre too.", "Densities of states are of both spins, and are converged to about 5%, except beside narrow peaks and in dips. Those at the Fermi level are averaged over about 0.1 eV, so beside a steep edge they take in its tail.", "The rest of the states lies in shells that aren't named, such as most elements' outer s, or in no orbital, as between the atoms. Most metals' empty p shells aren't projected on, so their neighbours' counts and shares take in part of that weight."], "structure": {"cell": {"a": 3.021, "c": 19.228}, "sites": [["Ti", "2g", 0, 0, 0.1706], ["Ti", "2g", 0, 0, 0.3269], ["Ti", "2h", 0.5, 0.5, 0.0783], ["Ti", "2h", 0.5, 0.5, 0.4201], ["Ni", "1a", 0, 0, 0], ["Ni", "2h", 0.5, 0.5, 0.2489], ["Ru", "1b", 0, 0, 0.5]], "relaxed_in": "r²SCAN", "starting_structure": "a calculated one, made by putting other elements into a structure from the Materials Project or the Crystallography Open Database and relaxing it with the learned potential PET-OMat"}, "values": {"filled_shells": {"Ti 3d": {"electrons_per_atom": 2.9, "centre_eV": -1.57, "lower_mark_eV": -3.5, "upper_mark_eV": -0.3}, "Ni 3d": {"electrons_per_atom": 8.8, "centre_eV": -2.49, "lower_mark_eV": -3.3, "upper_mark_eV": -1.2}, "Ru 4d": {"electrons_per_atom": 7.4, "centre_eV": -2.77, "lower_mark_eV": -4.1, "upper_mark_eV": -1.2}}, "states_at_the_fermi_level_per_eV_per_atom": 0.74, "mean_states_per_eV_per_atom_in_ranges_from_the_fermi_level": {"−1.5 to 0 eV": 1.09, "−0.3 to 0 eV": 0.85, "0 to 0.3 eV": 0.71, "0 to 1.5 eV": 1.09}, "shares_at_the_fermi_level_percent": {"Ti 3d": 64, "Ni 3d": 15, "Ru 4d": 4, "the rest": 18}, "states_at_the_fermi_level_per_eV_per_atom_of_its_element": {"Ti 3d": 0.71, "Ni 3d": 0.44, "Ru 4d": 0.31}}, "ground_state": {"method": "r²SCAN", "program": "our DFT code", "energy_above_hull_meV_per_atom": 10, "magnetic_order": "none"}, "notes_on_the_results": {"notes": ["Within 1.5 eV of the Fermi level the density of states, per eV and atom and averaged over about 0.1 eV, is highest (2.03) at −0.65 eV. It stays above half of that from −1.03 to −0.38 eV. Within 1.5 eV of the Fermi level it is lowest (0.62) at −1.30 eV."]}, "run_times": {"this_property": ["Our DFT code, r²SCAN single point with density of states (12 atoms, 432 k-points, 1,936-point k-mesh for the density of states): 34 s on 16 vCPUs (AMD EPYC)."]}}